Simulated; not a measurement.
{"formula": "ZrGeTe4", "space_group": "Cmc2_1", "property": "relaxed structure and ground state", "method": {"name": "revPBE", "program": "dft", "in_general": "The crystal is relaxed with density functional theory in a plane-wave PAW code, using revPBE, a GGA functional, with spin. DFT starts from a learned potential's guess (PET-MAD or PET-OMat) where that lies near the starting structure, and from the starting structure too where the guess goes far. A few collinear magnetic orders are tried wherever a moment survives, and the relaxation keeps the starting symmetry unless such an order lowers it. All this is at 0 K, for perfectly ordered crystals, without zero-point energy, spin–orbit coupling, a Hubbard U or long-range dispersion forces.", "caveats": ["Spin–orbit coupling, which is left out, may narrow this gap. In our tests on 257 tellurides, pooled over methods from PBE and r²SCAN to hybrids and G₀W₀, it took 0.2 eV off the gap in the median, and up to 0.6."]}, "caution": "Some of these results are doubtful; see the notes after them.", "values": {"volume_Å3_per_atom": 44.76, "density_g_per_cm3": 4.17, "formation_energy_eV_per_atom": -0.544, "band_gap_eV": 0.75, "least_direct_gap_eV": 0.77, "magnetic_order": "none"}, "structure": {"cell": {"a": 4.059, "b": 23.539, "c": 11.245}, "sites": [["Zr", "4a", 0, 0.1817, 0], ["Ge", "4a", 0, 0.2651, 0.1919], ["Te", "4a", 0, 0.159, 0.7269], ["Te", "4a", 0, 0.232, 0.4257], ["Te", "4a", 0, 0.3565, 0.6833], ["Te", "4a", 0, 0.4105, 0.4661]], "relaxed_in": "revPBE", "starting_structure": "a measured one from the Crystallography Open Database", "before_relaxation": {"space_group": "Cmc2_1", "cell": {"a": 3.979, "b": 15.93, "c": 10.996}, "sites": [["Zr", "4a", 0, 0.1516, 0], ["Ge", "4a", 0, 0.2722, 0.1904], ["Te", "4a", 0, 0.1187, 0.7267], ["Te", "4a", 0, 0.221, 0.4236], ["Te", "4a", 0, 0.4, 0.6875], ["Te", "4a", 0, 0.4846, 0.4709]]}}, "measured": ["The calculation began from the structure of COD 2215468 (Lee et al., Acta Crystallographica E, 2007, doi:10.1107/S1600536807045862)."], "notes_on_the_results": {"notes": ["Relaxed ZrGeTe₄: space group Cmc2_1, 12 atoms in the primitive cell, 44.76 Å³ per atom, 4.17 g/cm³", "Neighbours: Zr has 1 Ge at 2.92 Å and 7 Te at 2.99 to 3.12 Å. Ge has 3 Te (2 at 2.73 and 1 at 2.74 Å) and 1 Zr at 2.92 Å [GeTe₃, with angles of 93 and 96°]. Te1 has 2 Ge at 2.73 Å (96° apart) and 1 Zr at 3.12 Å. Te2 has 1 Ge at 2.74 Å and 2 Zr at 2.99 Å. Te3 has 1 Te at 2.75 Å and 2 Zr at 3.03 Å. Te4 has 1 Te at 2.75 Å and 2 Zr at 3.00 Å.", "The strongest bonds, judged by their lengths, form layers, and the shortest contact between those is Te–Te at 6.34 Å.", "DFT ends in this structure both from the starting structure and from a learned potential's guess.", "Formation energy: −0.544 eV per atom, from hcp Zr (space group P6_3/mmc), Ge (space group Fd-3m) and trigonal Te (space group P3_121).", "Magnetism: no moments survive from a start with parallel spins.", "Band gap (revPBE): 0.75 eV, indirect, from the zone-boundary point k = (0, 1, 0) to a point near k = (0, 0, 0.44). The least direct gap is 0.77 eV, at the zone-boundary point k = (0, 1, 0). Spin–orbit coupling, which is left out, may narrow this gap. In our tests on 257 tellurides, pooled over methods from PBE and r²SCAN to hybrids and G₀W₀, it took 0.2 eV off the gap in the median, and up to 0.6. Here k is in the reciprocal axes of the conventional cell."], "on_the_method": {"caveats": ["Its layers, chains or molecules are all but unbound in this functional, so its volume probably depends on where the relaxation stopped."]}}, "run_times": {"this_calculation": ["revPBE single point, 4 runs (12 atoms): from 19 s (24 k-points, spin-polarised) to 42 s (80 k-points) on 4 vCPUs, summing to 2.1 min.", "revPBE relaxation, 5 runs (12 atoms): from 18 s (20 k-points, 2 steps) to 2.4 min (81 k-points, 17 steps) on 4 vCPUs, summing to 5.6 min.", "revPBE relaxation (12 atoms, 80 k-points, 2 steps): 11 s on 16 vCPUs (AMD EPYC).", "revPBE single point with band energies (12 atoms, 40 k-points, bands at 69 k-points): 15 s on 16 vCPUs (AMD EPYC).", "revPBE single point with band energies, 2 runs (12 atoms, 40 k-points): 25 s (bands at 7 k-points) and 38 s (bands at 15 k-points) on 4 vCPUs (Intel Xeon).", "Together these used 42 vCPU-minutes."]}}